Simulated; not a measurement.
{"material": "amorphous Ge₇Te₅₄S₃₉", "nominal_atomic_percent": {"Ge": 7.0, "S": 39.0, "Te": 54.0}, "how_its_cells_were_made": "A learned potential (a NEP) cooled 6 melts of about 100 atoms (starting temperature 1200 K) at 0.7 K/ps, under 0.3 GPa, and another, PET-MAD, annealed them. VASP, in r²SCAN+rVV10 without spin, then relaxed each glass's atoms and volume at 0 K. The melts were cooled under a load, which was chosen to bring six trial glasses near their measured densities. So fast a quench leaves more disorder than a real glass has, and the composition may really crystallise or unmix.", "cell": "Number 3 of 6. One cell's values scatter about the glass's.", "atoms_in_the_cell": {"Ge": 7, "S": 39, "Te": 54}, "structure": {"method": "A learned potential's quench, last relaxed in r²SCAN+rVV10 by our DFT code.", "cubic_cell_side_angstrom": 14.65, "positions_angstrom": {"Ge": [[2.46, 5.66, 11.68], [13.71, 10.05, 2.27], [0.9, 6.09, 9.2], [14.11, 6.39, 6.65], [11.79, 3.11, 2.36], [10.06, 7.02, 11.32], [3.74, 2.52, 12.37]], "S": [[8.67, 4.38, 12.88], [1.98, 3.82, 12.92], [12.54, 1.16, 1.55], [8.08, 5.92, 11.69], [7.33, 7.82, 0.23], [4.45, 12.62, 4.76], [0.46, 6.62, 11.32], [13.1, 4.79, 1.77], [10.03, 8.08, 9.41], [10.54, 8.43, 13.02], [5.3, 3.85, 11.53], [14.12, 4.72, 8.16], [9.27, 0.65, 0.26], [4.83, 3.1, 7.6], [14.08, 11.62, 3.83], [11.97, 10.37, 0.92], [3.87, 1.34, 7.27], [9.93, 0.97, 7.21], [14.63, 5.84, 4.58], [3.01, 6.92, 3.11], [4.11, 12.23, 14.6], [10.31, 0.34, 3.87], [8.6, 5.28, 5.66], [9.66, 3.63, 1.89], [2.91, 5.17, 9.55], [0.95, 9.62, 1.15], [12.02, 7.2, 6.57], [9.54, 13.21, 3.4], [6.96, 12.28, 8.14], [13.89, 13.11, 6.92], [11.86, 3.12, 4.61], [7.56, 13.89, 9.21], [12.94, 9.34, 10.51], [4.16, 1.35, 14.18], [12.79, 8.31, 3.31], [8.89, 2.66, 7.72], [0.89, 7.75, 7.71], [11.66, 5.52, 11.26], [3.08, 1.02, 10.8]], "Te": [[9.2, 2.48, 11.37], [6.45, 6.7, 2.06], [6.24, 0.28, 13.26], [8.44, 10.12, 9.08], [2.44, 5.95, 0.98], [1.39, 2.31, 2.06], [5.47, 4.22, 1.09], [8.44, 2.13, 3.69], [1.23, 10.45, 5.02], [2.88, 12.15, 8.7], [2.31, 5.15, 4.67], [9.68, 12.94, 0.14], [5.39, 3.57, 3.74], [1.44, 1.55, 8.03], [13.13, 1.14, 5.14], [12.49, 11.64, 13.52], [8.62, 13.01, 12.13], [14.39, 9.94, 12.3], [1.06, 2.1, 4.9], [13.77, 2.48, 10.97], [12.51, 9.32, 5.56], [7.18, 0.58, 1.56], [13.93, 12.92, 10.75], [7.3, 10.52, 11.57], [9.44, 6.75, 3.78], [13.26, 0.52, 9.08], [4.65, 0.3, 3.79], [3.0, 12.17, 12.54], [4.2, 7.15, 12.96], [1.97, 14.29, 2.2], [10.37, 3.97, 9.36], [3.49, 9.33, 9.68], [6.92, 11.29, 2.1], [5.65, 7.81, 10.67], [7.69, 6.58, 7.39], [5.04, 6.88, 6.47], [0.14, 13.1, 0.39], [5.63, 10.13, 14.65], [12.45, 5.12, 14.03], [0.25, 0.51, 13.08], [6.87, 0.37, 5.69], [1.55, 13.6, 6.68], [6.39, 2.8, 9.57], [8.21, 12.63, 5.61], [3.23, 11.19, 3.26], [12.51, 1.69, 13.77], [8.87, 9.17, 4.83], [10.38, 6.87, 0.17], [4.52, 9.53, 7.08], [13.57, 10.97, 8.67], [10.03, 14.23, 9.22], [4.71, 13.88, 11.01], [0.1, 7.49, 0.21], [6.17, 9.43, 4.04]]}}, "density": {"method": "The volume that VASP's r²SCAN+rVV10 gave after the learned potential's quench.", "known_error": "It was about 4% under the measured density in 32 chalcogenide glasses and films.", "g_per_cm3": 4.57}, "thermal_conductivity": {"method": "Calculated by the harmonic theory of Allen and Feldman, in r²SCAN+rVV10 without spin, by our plane-wave PAW DFT code. That relaxed the cell's atoms again at its volume, to 0.003 eV/Å, and found its force constants by perturbation theory, at 300 eV and Γ. They were interpolated to 4×4×4 wavevectors. The long-ranged forces of the Born charges are left out in this cell, where the filled and empty levels at that k-point, which may be a defect's, lie within 0.5 eV, and the levels there are smeared by 0.05 eV. A mode's diffusivity sums its couplings to the others by the heat flux, and we gave that sum's delta function a Gaussian's standard deviation of 0.37 meV, which is four spacings of the lower half of the modes. The modes have Bose–Einstein statistics, and the structure is frozen at every temperature. Anharmonicity, the long free paths of sound waves, any electrons' heat and a film's interfaces are left out.", "known_error": "It usually reads low, and it failed its check on changes. For about 35 chalcogenide glasses and films at room temperature, it gave a median of about 0.75 of the measured value, and 0.6 to 1.15 for eight in ten. Most bulk selenides read about 0.7, as did Ge₂Sb₂Te₅, the best-measured film, while one laboratory's films and two Te-rich glasses mostly read high. It followed the changes among bulk Ge–Ga–Se glasses, but among like tellurides it did worse than assuming none. Other temperatures are unchecked, and many such glasses soften or crystallise below 600 K.", "cautions": ["Some of these results are doubtful; see the notes after them."], "at_300_k_w_per_m_k": 0.139, "along_x_y_and_z_at_300_k_w_per_m_k": [0.126, 0.134, 0.157], "by_temperature_w_per_m_k": {"100 K": 0.129, "150 K": 0.135, "200 K": 0.137, "250 K": 0.139, "300 K": 0.139, "400 K": 0.14, "500 K": 0.14, "600 K": 0.14}, "notes_on_the_results": {"cautions": ["In this cell, some interpolated modes away from Γ are imaginary, and are left out."]}}, "run_times": ["r²SCAN+rVV10 relaxation, perturbation theory and Allen–Feldman sums in our DFT code (100 atoms): 743 s on 16 vCPUs (AMD EPYC)."]}